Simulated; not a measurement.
{"formula": "Cu5Au7", "space_group": "C2/m", "property": "electric field gradients and quadrupole couplings", "method": {"name": "r²SCAN", "program": "dft", "known_error": "These runs use's own PAW data, which differ from the ground state's."}, "notes": ["The gradients are for atoms at rest. Vzz is the tensor's principal value of largest size. A coupling is the size of eQVzz/h, for the isotope's tabulated quadrupole moment Q (Stone, IAEA, INDC(NDS)-0833, 2021). A site's number counts its element's sites in the structure's order.", "Spin–orbit coupling is left out, which can move the gradients at and beside Au. In our tests it moved some heavy elements' by next to nothing, and Bi's in Bi₂Se₃ by over half."], "caution": "Some of these results are doubtful; see the notes after them.", "values": {"sites": {"Cu1": {"Vzz_1e21_V_per_m2": -1.24, "asymmetry": 0.52, "isotope": "63Cu", "quadrupole_coupling_size_MHz": 6.57, "highest_NQR_line_MHz": 3.43}, "Cu2": {"Vzz_1e21_V_per_m2": -0.93, "asymmetry": 0.93, "isotope": "63Cu", "quadrupole_coupling_size_MHz": 4.93, "highest_NQR_line_MHz": 2.8}, "Cu3": {"Vzz_1e21_V_per_m2": -1.33, "asymmetry": 0.1, "isotope": "63Cu", "quadrupole_coupling_size_MHz": 7.1, "highest_NQR_line_MHz": 3.56}, "Au1": {"Vzz_1e21_V_per_m2": 8.62, "asymmetry": 0.31, "Vzz_axis": "at 67° to its shortest bond (to Cu)", "isotope": "197Au", "quadrupole_coupling_size_MHz": 114, "highest_NQR_line_MHz": 57.9}, "Au2": {"Vzz_1e21_V_per_m2": 4.45, "asymmetry": 0.71, "Vzz_axis": "at 47° to its shortest bond (to Cu)", "isotope": "197Au", "quadrupole_coupling_size_MHz": 58.8, "highest_NQR_line_MHz": 31.8}, "Au3": {"Vzz_1e21_V_per_m2": 5.19, "asymmetry": 0.72, "Vzz_axis": "at 38° to its shortest bond (to Cu)", "isotope": "197Au", "quadrupole_coupling_size_MHz": 68.6, "highest_NQR_line_MHz": 37.1}, "Au4": {"Vzz_1e21_V_per_m2": -4.71, "asymmetry": 0.7, "Vzz_axis": "along b (towards a neighbouring Au)", "isotope": "197Au", "quadrupole_coupling_size_MHz": 62.3, "highest_NQR_line_MHz": 33.6}}}, "structure": {"cell": {"a": 13.93, "b": 2.842, "c": 10.948, "beta": 123.12}, "sites": [["Cu", "2a", 0, 0, 0], ["Cu", "4i", 0.1694, 0, 0.4957], ["Cu", "4i", 0.2834, 0, 0.2816], ["Au", "2d", 0, 0.5, 0.5], ["Au", "4i", 0.0725, 0, 0.7621], ["Au", "4i", 0.3268, 0, 0.9667], ["Au", "4i", 0.3851, 0, 0.7431]], "relaxed_in": "r²SCAN", "starting_structure": "a calculated one from the Alexandria database"}, "ground_state": {"method": "r²SCAN", "program": "dft", "energy_above_hull_meV_per_atom": 32, "magnetic_order": "none"}, "notes_on_the_results": {"notes": ["At Au1, a coarser mesh of k-points changes the gradient by 6%.", "At Au2, a coarser mesh of k-points changes the gradient by 11%.", "At Au3, a coarser mesh of k-points changes the gradient by 13%.", "At Au4, a coarser mesh of k-points changes the gradient by 13%.", "By Löwdin's projections in the DFT code, Au1's d orbitals hold 9.76 electrons, and dxy + dx²−y² − (dxz + dyz)/2 − dz² is −0.01, with z along the axis of Vzz; Au3's d orbitals hold 9.77 electrons, and dxy + dx²−y² − (dxz + dyz)/2 − dz² is −0.01, with z along the axis of Vzz; Au4's d orbitals hold 9.76 electrons, and dxy + dx²−y² − (dxz + dyz)/2 − dz² is +0.01, with z along the axis of Vzz. These counts move charge from anions to cations, so they compare only between sites with like neighbours, and to about 0.03 electron. A positive imbalance makes Vzz more positive, but uneven p orbitals, which aren't counted, often outweigh it.", "The gradient at Au1, Au2, Au3 and Au4 is less sure than the known error says. Those of linear gold(I) were 11 to 38% too small, and those of square-planar gold(III) up to 1.9 mm/s off, most of all where the measured one is near zero.", "At Cu1, Cu2 and Cu3, a coarser mesh of k-points may change the gradient by up to a quarter, or by 0.04 × 10²¹ V/m² where it is small.", "Where the asymmetry is near 1, Vzz's sign and axis say little."]}, "run_times": {"this_property": ["r²SCAN single point with electric field gradients (12 atoms, 1,152 k-points): 64 s on 16 vCPUs (Intel Xeon).", "r²SCAN single point with electric field gradients on a coarser k-mesh as a check (12 atoms, 500 k-points): 74 s on 4 vCPUs (Intel Xeon).", "r²SCAN single point (12 atoms, 500 k-points): 33 s on 16 vCPUs (Intel Xeon).", "Together these used 31 vCPU-minutes."]}}